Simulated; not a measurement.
{"fragment": "SiH3SiHSiH3", "formula": "Si3H7", "covered_by": "Si*, 25 in the cell, or 15.8 a nm²", "face": "PtSi(011)", "about": "Part of a network of reactions for the thermal atomic layer deposition of PtSi on itself. The slab was cut from the crystal at rev-vdW-DF2's lattice (a = 5.657, b = 3.626, c = 5.967 Å), and is 8.2 Å thick, with its lowest 50% of atoms held and Si outermost. In rev-vdW-DF2 it had the lowest surface energy of 37 endings of 9 low-index faces that aren't polar, each in its smallest cell, at chemical potentials midway between those of the film's equilibria with its two neighbouring solids. In rev-vdW-DF2's tests of this slab with Cl, CO and an adatom, a finer k-mesh than the energies' moved an energy of adsorption by up to 0.02 eV (1.4%), and more held layers by 0.11 eV (9.7%), where the percentages are of those energies' mean size.", "method": "Plane-wave PAW DFT in our DFT code. rev-vdW-DF2 made the structures and vibrations, from starts that learned potentials proposed, and r²SCAN+rVV10, optB88-vdW and RPBE are single points on those structures. optB88-vdW is close kin to rev-vdW-DF2, so their agreement shows little. RPBE has no dispersion, so it binds large fragments too weakly, to the slab and to each other. A star marks what is adsorbed. Energies are electronic, with no zero-point energy unless they say so. PET-MAD ran with D3 dispersion. The slab is Pt48Si48, with its lowest 48 atoms held, in a cell of 1.58 nm² by 27.5 Å, with a dipole correction. Its k-mesh is 2×2 shifted for structures and 2×2 shifted for energies, which are extrapolated from a Gaussian smearing of 0.2 eV. Each energy had a search for lower electronic states. rev-vdW-DF2's also tested for a magnet, and the other methods have spin only where it found one. In a bond or a structure the slab's atoms are marked (s) and the layer's (l), and z is from the slab's highest atom under the layer alone. Atoms count as bonded within 1.22 times the sum of their covalent radii plus 0.1 Å, and hollows of different stacking aren't told apart. Wavenumbers are with the slab held still, so by the reduced mass the stretch of a bond to one of its atoms is too low, by up to about half where that atom is much the lighter. The layer is held still too, so the stretch of a heavy atom's bond to one of its light atoms can be several times too low. The layer serves as the surface. Its atoms stay near their places in the lowest arrangement found in which all touch the slab, and none of the slab's moves by over about 1.8 Å. Each energy is taken against that layer alone. Whatever the equation names is added to the whole layer. Whether such a layer would form, or last at a process's temperature, isn't tested here.", "the_layer_alone_in_rev-vdW-DF2": {"copies_by_their_bonds": {"Si to 1 Pt and 1 Si": 13, "Si to 1 Si": 7, "Si to 1 Pt and 2 Si": 2, "Si to 2 Pt and 1 Si": 2, "no bond to the slab": 1}, "contacts_of_bonding_length_between_copies": {"Si–Si": 39}, "it_rebuilds_the_face": "It moves atoms of the slab by up to about 0.8 Å."}, "known_errors": ["Against 9 binding energies of H, O and small molecules on Ru, Rh and Ir, derived from measurements, the mean absolute error was 0.33 eV (29% of the mean size) in rev-vdW-DF2, 0.49 (43%) in r²SCAN+rVV10, 0.33 (29%) in optB88-vdW and 0.29 (25%) in RPBE. In rev-vdW-DF2, all of them were too strong. RPBE's error is mostly that of NH₃ and two alkanes, which it binds too weakly or not at all. In rev-vdW-DF2, 7 differences between them of over 0.2 eV (0.61 on average) were 25% off, and 100% had the right sign. So rev-vdW-DF2 missed our pass mark (0.2 eV and 25%, with differences under 50% off and 85% right in sign). Trends between faces are barely tested. No measured case had a halogen, a precursor or a large ligand, or was on Mo or a compound.", "That check is of clean faces. Among spectators only two values were checked, water's binding among O on Ru and CO's barrier to burning among O on Rh (with 0.44 of a layer, against the measured 0.5), and the mean absolute error was 0.18 eV (20% of the mean size) in rev-vdW-DF2, 0.33 (37%) in r²SCAN+rVV10, 0.18 (21%) in optB88-vdW and 0.27 (30%) in RPBE. These are too few for a pass.", "A lower arrangement may exist. A fragment that is no step's reactant has seldom had such a start.", "Of 161 random states and tops on covered faces, a search twice as long from another seed found one lower by over 0.1 eV for 29 (18%), by 1.12 eV at most, and only a higher one for 25. It found one for 1 of the 2 that had none.", "In 14 random cases with no spin in the narrower cells, VASP's r²SCAN+rVV10 gave the saddles' heights over their two ends within 0.008 eV of this program's on average (1.0% of their mean size), and 0.04 eV at worst."], "search": "The learned potential PET-MAD relaxed 112 starts, and then 64 changes to the lowest. Another learned potential relaxed the lowest again, with more starts. DFT relaxed 5 of the proposed structures.", "reaction": "3 SiH4(g) → SiH3SiHSiH3* + 2.5 H2(g)", "its_energy_eV": {"covered": {"rev-vdW-DF2": -1.13, "r²SCAN+rVV10": -1.05, "optB88-vdW": -1.29, "RPBE": -0.23, "range": "1.06 eV, 115% of their mean size (0.24 eV without RPBE)", "signs": "agree"}, "clean": {"rev-vdW-DF2": -1.16, "r²SCAN+rVV10": -1.28, "optB88-vdW": -1.18, "RPBE": -0.35}}, "rise_from_the_clean_face_eV": {"rev-vdW-DF2": 0.03, "r²SCAN+rVV10": 0.23, "optB88-vdW": -0.11, "RPBE": 0.13, "range": "0.34 eV, 272% of their mean size (0.34 eV without RPBE)", "signs": "differ"}, "in_rev-vdW-DF2": {"bonded": "Si to 1 Si", "bonded_on_the_clean_face": "Si to 1 Si", "bonds_to_the_slab_Å": {"Si5–Si(l)": [2.35]}, "own_bonds_Å": {"Si1–H2": 1.49, "Si1–H3": 1.5, "Si1–H4": 1.5, "Si1–Si5": 2.35, "Si5–H6": 1.5, "Si5–Si7": 2.35, "Si7–H8": 1.49, "Si7–H9": 1.5, "Si7–H10": 1.49}, "bader_charge_e": 0.1, "bader_charges_e": {"Si1": 1.97, "Si5": 0.64, "Si7": 1.98}, "work_function_eV": {"the_layer_alone": 4.58, "with_it": 4.54}, "wavenumbers_cm-1": "38 42 51 80 92 109 121 128 247 386 419 428 486 492 538 641 667 821 847 900 904 907 910 2097 2119 2135 2143 2149 2153 2161", "structure_Å": "Si1 0.00 0.00 5.25; H2 0.87 -1.18 4.96; H3 -1.22 -0.07 4.38; H4 -0.43 -0.06 6.68; Si5 1.17 2.01 4.89; H6 0.40 3.12 5.54; Si7 3.33 1.98 5.81; H8 4.06 0.75 5.37; H9 4.10 3.18 5.36; H10 3.25 1.99 7.30; Si(l) 1.30 2.58 2.61"}, "doubts": ["Some of these results are doubtful; see the notes after them."], "notes_on_the_results": {"doubts": ["SiH3SiHSiH3* moves distant atoms of the slab or the layer by up to 0.87 Å, so its energy may include a change of the face itself."]}, "run_times": ["a search for a fragment's layers with the learned potential PET-MAD (124 atoms): 2,722 s on 16 vCPUs (AMD EPYC).", "anneals by molecular dynamics, and relaxations with a learned potential, and not DFT (121 atoms): 119 s on one shared H100.", "relaxations with a learned potential, and not DFT, 2 runs (121 to 131 atoms): 1 to 13 s each on one shared H100.", "rev-vdW-DF2 relaxation of a slab in our DFT code, 10 runs (121 to 131 atoms): 138 to 790 s each on 16 vCPUs (AMD EPYC, Intel Xeon).", "rev-vdW-DF2 single point on a slab in our DFT code, with a search for lower electronic states, 4 runs (121 to 131 atoms): 43 to 689 s each on 16 vCPUs (AMD EPYC, Intel Xeon).", "a search for a fragment's poses with the learned potential PET-MAD (131 atoms): 727 s on 16 vCPUs (Intel Xeon).", "r²SCAN+rVV10 single point on a slab in our DFT code, with a search for lower electronic states, 2 runs (121 to 131 atoms): 204 to 398 s each on 16 vCPUs (Intel Xeon).", "optB88-vdW single point on a slab in our DFT code, with a search for lower electronic states, 2 runs (121 to 131 atoms): 41 to 86 s each on 16 vCPUs (AMD EPYC, Intel Xeon).", "RPBE single point on a slab in our DFT code, with a search for lower electronic states, 2 runs (121 to 131 atoms): 41 to 62 s each on 16 vCPUs (AMD EPYC, Intel Xeon).", "rev-vdW-DF2 force constants of an adsorbate by finite differences in our DFT code, 2 runs (131 atoms): 667 to 739 s each on 16 vCPUs (AMD EPYC)."]}